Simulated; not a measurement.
{"formula": "YTaO4", "space_group": "Cmc2_1", "property": "effective masses", "method": {"name": "r²SCAN without spin–orbit coupling or phonons, as the bare bands' conductivity masses, averaged over each edge's carriers at 300 K", "program": "The DFT code and BoltzTraP2 26.3.1", "known_error": "We have no test on bands as narrow as its holes', whose masses depend strongly on the functional, and whose real carriers often hop as small polarons, while in our tests the electrons' masses of 12 semiconductors were 8% off HSE06's."}, "notes": ["A carrier's mass is the harmonic mean over directions.", "The distance to the next band is the least at one k-point, among the states within 0.1 eV of the edge.", "Spin–orbit coupling on its heavy atoms can change the masses markedly.", "Coordinates of k are in the reciprocal axes of the conventional cell.", "The remaining notes are on the crystal's structure and ground state.", "In a wide-gap oxide of Ti, V, Nb, Ta, Mo or W, the gap in r²SCAN is typically 0 to 15% below the measured edge of absorption, by our tests."], "caution": "The crystal's structure or ground state is in some doubt; see the notes after the results.", "structure": {"cell": {"a": 3.847, "b": 15.114, "c": 5.41}, "sites": [["Y", "4a", 0, 0.1918, 0], ["Ta", "4a", 0, 0.4149, 0.0605], ["O", "4a", 0, 0.0981, 0.6164], ["O", "4a", 0, 0.2989, 0.2812], ["O", "4a", 0, 0.3338, 0.7844], ["O", "4a", 0, 0.4757, 0.3987]], "relaxed_in": "r²SCAN", "starting_structure": "a calculated one from the Alexandria database"}, "values": {"electron_mass_mₑ": 1.6, "electron_masses_by_direction_mₑ": {"along a": 0.65, "along c": 5.7, "along b": 9.4}, "electron_density_of_states_mass_mₑ": 3.5, "effective_density_of_conduction_states_at_300_K_per_cm3": 1.6e+20, "conduction_bottom_at": "Γ", "distance_to_the_next_conduction_band_eV": 0.36, "hole_mass_mₑ": 3.1, "hole_masses_by_direction_mₑ": {"along a": 1.6, "along c": 3.4, "along b": 19}, "hole_density_of_states_mass_mₑ": 8.0, "effective_density_of_valence_states_at_300_K_per_cm3": 5.7e+20, "valence_top_at": "near k = (0.52, 0.01, 0.33)", "distance_to_the_next_valence_band_eV": 0.0}, "ground_state": {"method": "r²SCAN", "program": "dft", "energy_above_hull_meV_per_atom": 89, "magnetic_order": "none"}, "notes_on_the_results": {"notes": ["The remaining notes are on the crystal's structure and ground state.", "The crystal lies 89 meV per atom above another structure of this formula, a measured one (COD 1535553) in space group P2/c."]}, "run_times": {"this_property": ["r²SCAN single point with band energies, 2 runs (12 atoms, 60 k-points): 9 s (bands at 1 k-point) and 26 s (bands at 80 k-points) on 4 vCPUs (AMD EPYC).", "r²SCAN single point with band energies, 5 runs (12 atoms, 60 k-points): from 10 s (bands at 251 k-points) to 14 s (bands at 320 k-points) on 16 vCPUs (AMD EPYC), summing to 59 s.", "BoltzTraP2, band interpolation and Boltzmann transport (12 atoms, 6 bands, 693 irreducible k-points): 41 s on 4 vCPUs (AMD EPYC).", "Together these used 21 vCPU-minutes."]}}